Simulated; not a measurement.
{"material": "amorphous Ge₄₃Se₃₆Te₂₁", "nominal_atomic_percent": {"Ge": 43.0, "Se": 36.0, "Te": 21.0}, "how_its_cells_were_made": "A learned potential (a NEP) cooled 6 melts of about 100 atoms (starting temperature 1200 K) at 0.7 K/ps, under 0.3 GPa, and another, PET-MAD, annealed them. VASP, in r²SCAN+rVV10 without spin, then relaxed each glass's atoms and volume at 0 K. The melts were cooled under a load, which was chosen to bring six trial glasses near their measured densities. So fast a quench leaves more disorder than a real glass has, and the composition may really crystallise or unmix.", "cell": "Number 3 of 6. One cell's values scatter about the glass's.", "atoms_in_the_cell": {"Ge": 43, "Se": 36, "Te": 21}, "structure": {"method": "A learned potential's quench, last relaxed in r²SCAN+rVV10 by our DFT code.", "cubic_cell_side_angstrom": 14.254, "positions_angstrom": {"Ge": [[11.07, 3.56, 9.96], [10.5, 3.24, 1.6], [0.99, 9.64, 11.22], [2.18, 9.43, 6.81], [6.47, 12.79, 13.49], [1.78, 0.98, 1.25], [12.15, 6.12, 7.59], [5.73, 3.11, 5.94], [2.34, 2.34, 4.7], [8.98, 12.12, 4.27], [11.38, 9.49, 13.83], [12.16, 10.06, 5.85], [4.72, 13.78, 5.56], [7.24, 5.14, 0.45], [0.54, 13.1, 4.15], [8.62, 10.37, 7.75], [12.33, 8.55, 3.79], [2.48, 7.42, 13.3], [9.94, 13.34, 10.56], [13.19, 0.47, 10.43], [1.95, 3.43, 1.26], [8.77, 4.12, 7.01], [7.57, 9.81, 0.25], [3.57, 6.06, 9.09], [4.61, 1.38, 13.74], [8.69, 7.09, 10.23], [9.45, 10.72, 11.4], [11.7, 11.85, 1.95], [12.84, 11.14, 8.79], [5.01, 10.56, 6.55], [3.43, 11.96, 0.44], [9.18, 6.48, 4.25], [10.69, 1.54, 13.12], [2.85, 8.59, 3.3], [8.06, 12.6, 8.74], [6.81, 7.24, 6.1], [1.16, 6.79, 8.94], [13.73, 8.51, 1.74], [3.78, 3.6, 12.4], [5.22, 5.65, 12.32], [13.47, 2.05, 3.34], [5.71, 10.25, 2.65], [0.93, 12.13, 8.59]], "Se": [[13.74, 0.38, 1.67], [11.22, 2.51, 3.79], [6.51, 11.39, 4.7], [11.12, 3.55, 7.52], [11.75, 13.69, 8.81], [1.74, 11.99, 6.33], [0.13, 4.15, 2.64], [5.45, 13.36, 1.29], [13.93, 10.87, 1.41], [8.44, 4.12, 4.67], [7.46, 4.68, 12.37], [9.14, 8.59, 12.77], [13.2, 10.84, 11.24], [9.6, 9.95, 5.56], [7.22, 11.02, 10.54], [12.01, 3.31, 14.0], [3.07, 0.37, 3.18], [0.07, 4.97, 7.91], [8.7, 12.12, 13.94], [1.62, 4.35, 13.37], [0.06, 1.11, 5.38], [14.23, 8.66, 7.95], [1.73, 9.73, 13.44], [3.73, 1.65, 6.67], [3.27, 10.91, 2.95], [1.19, 8.24, 4.89], [12.71, 7.42, 14.16], [4.85, 7.36, 10.64], [8.78, 6.42, 7.57], [7.13, 2.84, 8.06], [0.58, 7.23, 11.29], [6.16, 0.38, 12.05], [5.08, 7.97, 3.7], [13.18, 2.84, 10.73], [6.54, 9.04, 7.86], [1.63, 7.29, 1.64]], "Te": [[5.2, 10.54, 13.05], [5.46, 12.85, 8.04], [1.3, 0.32, 9.43], [3.97, 4.36, 2.75], [12.16, 13.62, 12.65], [6.94, 0.81, 4.59], [10.28, 9.49, 2.21], [2.19, 0.09, 13.11], [8.99, 1.26, 0.85], [2.84, 10.76, 9.83], [11.89, 6.08, 4.57], [10.34, 9.06, 9.21], [11.12, 5.96, 10.85], [9.6, 5.79, 1.49], [3.33, 3.59, 9.85], [9.23, 1.89, 10.85], [12.1, 12.46, 4.62], [6.18, 3.1, 1.76], [4.46, 5.93, 6.68], [8.97, 14.11, 6.15], [5.48, 7.07, 0.28]]}}, "density": {"method": "The volume that VASP's r²SCAN+rVV10 gave after the learned potential's quench.", "known_error": "It was about 4% under the measured density in 32 chalcogenide glasses and films.", "g_per_cm3": 4.96}, "thermal_conductivity": {"method": "Calculated by the harmonic theory of Allen and Feldman, in r²SCAN+rVV10 without spin, by our plane-wave PAW DFT code. That relaxed the cell's atoms again at its volume, to 0.003 eV/Å, and found its force constants by perturbation theory, at 300 eV and Γ. They were interpolated to 4×4×4 wavevectors, with the long-ranged forces of the Born charges. A mode's diffusivity sums its couplings to the others by the heat flux, and we gave that sum's delta function a Gaussian's standard deviation of 0.37 meV, which is four spacings of the lower half of the modes. The modes have Bose–Einstein statistics, and the structure is frozen at every temperature. Anharmonicity, the long free paths of sound waves, any electrons' heat and a film's interfaces are left out.", "known_error": "It usually reads low, and it failed its check on changes. For about 35 chalcogenide glasses and films at room temperature, it gave a median of about 0.75 of the measured value, and 0.6 to 1.15 for eight in ten. Most bulk selenides read about 0.7, as did Ge₂Sb₂Te₅, the best-measured film, while one laboratory's films and two Te-rich glasses mostly read high. It followed the changes among bulk Ge–Ga–Se glasses, but among like tellurides it did worse than assuming none. Other temperatures are unchecked, and many such glasses soften or crystallise below 600 K.", "at_300_k_w_per_m_k": 0.169, "along_x_y_and_z_at_300_k_w_per_m_k": [0.173, 0.162, 0.172], "by_temperature_w_per_m_k": {"100 K": 0.153, "150 K": 0.162, "200 K": 0.166, "250 K": 0.168, "300 K": 0.169, "400 K": 0.17, "500 K": 0.171, "600 K": 0.171}}, "dielectric_response": {"method": "Perturbation theory in r²SCAN+rVV10 by our DFT code, on one shifted k-point, with the ions' part from the harmonic modes at Γ. One soft mode can dominate that part in a cell.", "known_error": "These weren't checked against measurements, and defect levels in a quenched cell's gap can inflate them. In 99 chalcogenide cells the electronic constant was a median 6% above that of a method in VASP, and the static one 9%. In this cell, the program warned that the k-points may be too few for this response.", "electronic_dielectric_constant": 12.2, "static_dielectric_constant": 26.3, "mean_born_charges_e": {"Ge": 2.32, "Se": -2.04, "Te": -1.26}}, "run_times": ["r²SCAN+rVV10 relaxation, perturbation theory with a field and Allen–Feldman sums in our DFT code (100 atoms): 1,060 s on 16 vCPUs (AMD EPYC)."]}